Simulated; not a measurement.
{"formula": "Mg5Ag4Ga", "space_group": "P4/mmm", "property": "optical response and colour of a metal", "method": {"name": "r²SCAN", "program": "dft", "known_error": "In our tests on 21 metals, its reflectance near 633 nm missed the measured one by 4 percentage points in the median, but by 19 to 28 in copper, TiN and AuAl₂, and in an earlier test by 38 in VN."}, "notes": ["The spectrum is that of independent particles, without local fields or spin–orbit coupling. The free electrons' damping isn't calculated, but taken as 0.1 eV. The transitions between bands are smeared by 0.1 eV, and their lifetimes, which would smooth peaks and dips, are left out.", "A reflectance is a flat surface's at normal incidence, and the colour is that of its mirror reflection in daylight. They and ε are means over polarisations. The film is free-standing and has that mean ε, and the sunlight is AM1.5G. The sphere is far smaller than the wavelength, and a value for a range is a mean over photon energy. The dip is the lowest clear local minimum from 390 to 750 nm, and its place is only rough.", "r²SCAN puts the filled d bands of Ag too high, so any transitions from them begin too low, in a true metal by some tenths of an eV.", "The lowest plasmon is taken as the first energy at which ε₁ rises through zero with an ε₂ under 2, or under 5 if that zero is sharp. The strongest peak of energy loss can lie far higher. Over 8 eV ε₁ often grazes zero, so the plasmon can be many eV wide, and another zero could have counted. Its energy hasn't been tested against measurement."], "values": {"unscreened_plasma_energy_of_free_electrons_eV": 7.52, "least_unscreened_plasma_energy_over_polarisations_eV": 7.14, "polarisation_of_plasmon_and_onset": "none, as they are those of the mean ε", "lowest_plasmon_eV": 9.06, "interband_onset_eV": null, "reflectance_percent": {"450 nm": 80, "550 nm": 82, "633 nm": 76, "650 nm": 77}, "permittivity_at_633_nm": {"ε1": -19, "ε2": 17}, "dip_in_reflectance": {"wavelength_nm": 630, "reflectance_percent": 76}, "interband_ε2": {"0.5 eV": 75, "0.75 eV": 29, "1 eV": 19, "1.25 eV": 35, "1.5 eV": 25, "2 eV": 17, "3 eV": 5.8, "5 eV": 2.3}, "plasmonic_quality_−ε1/ε2_at_633_nm": 1.1, "colour_CIELAB": {"L*": 92, "a*": -3, "b*": 1, "C*": 3}, "sunlight_absorbed_by_an_opaque_piece_percent": 17, "daylight_through_a_10_nm_film_percent": 22, "width_of_hyperbolic_range_eV": 0.0, "absorption_of_a_small_sphere_in_water_um2_per_um3": {"400 to 700 nm": 11, "700 to 1350 nm": 2.0}, "mean_interband_ε2_from_800_to_2500_nm": 31}, "structure": {"cell": {"a": 3.325, "c": 16.396}, "sites": [["Mg", "1a", 0, 0, 0], ["Mg", "2g", 0, 0, 0.1992], ["Mg", "2g", 0, 0, 0.3985], ["Ag", "2h", 0.5, 0.5, 0.0997], ["Ag", "2h", 0.5, 0.5, 0.2993], ["Ga", "1d", 0.5, 0.5, 0.5]], "relaxed_in": "r²SCAN", "starting_structure": "a calculated one from the Alexandria database"}, "ground_state": {"method": "r²SCAN", "program": "dft", "energy_above_hull_meV_per_atom": 10, "magnetic_order": "none"}, "notes_on_the_results": {"notes": ["The free electrons' plasma energy is 7.52 eV (7.7 across c and 7.1 along c). With the transitions between bands, the lowest plasmon lies at 9.06 eV, where the mean ε₁ rises through zero and ε₂, with the free electrons' part, is 1.0.", "Up to 8 eV, the mean ε₂ of the transitions between bands has a local peak of 37 at 1.3 eV. It is already over 1 at 0.3 eV, the lowest energy that is looked at, so no onset is given. A clear window, in which it stays under 1 just above the plasmon, is looked for only where the plasmon lies under 5 eV.", "The absorption of a small sphere of it in water has no strong, clear peak between 0.5 and 5 eV, but rises to 226 μm² per μm³ by 5 eV. The sphere's plasmon needs ε₁ near −3.5 and a small ε₂."]}, "run_times": {"this_property": ["r²SCAN single point with independent-particle optics (10 atoms, 324 k-points, 162-point k-mesh for the optics, 126 bands, k·p interpolation between the k-points): 74 s on 4 vCPUs (AMD EPYC)."]}}